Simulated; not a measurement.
{"material": "amorphous Hf₅₁Al₄₉ oxynitride with 34% N", "family": "amorphous high-κ oxides", "design": {"base": "Al", "second": "Hf", "second_percent": 51, "third": null, "third_percent": 0, "fourth": null, "fourth_percent": 0, "nitrogen": 34}, "nominal_atomic_percent": {"Al": 19.6, "Hf": 20.4, "N": 20.4, "O": 39.6}, "method": "The learned potential PET-MAD-S 1.6 cooled 6 melts of about 100 atoms (starting temperature 4100 to 4500 K) at 91 to 300 K/ps, with its pressure corrected to DFT's, to 45% of their starting temperature, and then to 300 K in a few ps. r²SCAN+rVV10 then relaxed each glass's atoms and volume at 0 K. Springs kept the hot anions from pairing. So fast a quench leaves more disorder than a real glass has, and the composition may really crystallise or unmix. VASP then calculated the cells in r²SCAN+rVV10 at one k-point, without spin. A cell counts as relaxed if no force is over 0.15 eV/Å. A learned potential proposes how the ions follow a strain or a field, and directions in which it slides are pinned. That can leave one cell's modulus a fifth too high. The moduli are Voigt's averages, an upper bound. Neighbours are counted within 1.32 times the cation's usual distance to its three nearest anions, and their means are over the cations. The mean bond length averages each kind of bond's median. The formation energy is from the elements' crystals and molecules, whose runs had their own cutoff and k-meshes, with no correction. The electrons' responses are plain r²SCAN's. The spectrum is of independent electrons on a finer mesh, with the empty bands raised by HSE06's shift. Tauc's line is fitted where α is 30,000 to 200,000 per cm, and no gap is given where it ends well below the cells' lowest transitions. The index is at 633 nm, from ε∞ in a finite field, with that spectrum's dispersion.", "check_against_measurements": {"summary": "Against measurements on dense films and bulk glasses of oxides and oxynitrides, this method's mean error, and its root-mean-square error in a change, were: density 1% low and 5% (45 cases); Young's modulus 18% low and 21% (29 cases); index 1% high and 3% (34 cases); dielectric constant κ 3% low and 37% (76 cases); Tauc gap 13% low and 23% (31 cases, and 1 with no value). Over amorphous materials of all sorts, they were 1% high and 2% for 50 bond lengths, and 1% high and 13% for 53 coordination numbers. No formation energy or thermal conductivity was compared.", "properties": {"density": {"bar": "met", "least_change_taken_as_resolved": "12%"}, "Young's modulus": {"bar": "missed, with an error in a change of 21% (23% among films), against a bar of 11% and 64% for predicting no change", "least_change_taken_as_resolved": "26%"}, "refractive index": {"bar": "missed, with an error in a change of 4.1% among films, against a bar of 3.5% and 19% for predicting no change", "least_change_taken_as_resolved": "7%"}, "dielectric constant κ": {"bar": "missed, with an error in a change of 37% (45% among films), against a bar of 15% and 90% for predicting no change", "least_change_taken_as_resolved": "57%"}, "Tauc gap": {"bar": "missed, with an error in a change of 23%, against a bar of 9% and 39% for predicting no change", "least_change_taken_as_resolved": "26%"}, "mean bond length": {"bar": "missed, with an error in a change of 2.7% among films, against a bar of 2% and 22% for predicting no change", "least_change_taken_as_resolved": "4%"}, "mean coordination number": {"bar": "missed, with an error in a change of 13% (15% among films), against a bar of 10% and 69% for predicting no change", "least_change_taken_as_resolved": "17%"}}}, "density_g_per_cm3": {"mean": 7.097, "standard_error": 0.027, "cells": 6}, "youngs_modulus_gpa": {"mean": 166.156, "standard_error": 5.644, "cells": 6}, "refractive_index": {"mean": 2.14, "standard_error": 0.005, "cells": 4}, "static_dielectric_constant": {"mean": 16.546, "standard_error": 0.283, "cells": 4}, "tauc_gap_ev": {"mean": 3.781, "standard_error": 0.078, "cells": 4}, "mean_coordination": {"mean": 5.154, "standard_error": 0.052, "cells": 6}, "mean_bond_length_angstrom": {"mean": 2.005, "standard_error": 0.003, "cells": 6}, "formation_energy_ev_per_atom": {"mean": -2.761, "standard_error": 0.006, "cells": 6}, "reuss_lower_bound_on_youngs_modulus_gpa": 150.052, "neighbours": {"Al": {"N": {"number": 1.525, "median_distance_angstrom": 1.877}, "O": {"number": 2.856, "median_distance_angstrom": 1.814}}, "Hf": {"N": {"number": 2.459, "median_distance_angstrom": 2.14}, "O": {"number": 3.443, "median_distance_angstrom": 2.116}}, "N": {"Al": {"number": 1.475, "median_distance_angstrom": 1.877}, "Hf": {"number": 2.459, "median_distance_angstrom": 2.14}}, "O": {"Al": {"number": 1.416, "median_distance_angstrom": 1.814}, "Hf": {"number": 1.765, "median_distance_angstrom": 2.116}}}, "spectrum": {"note": "Near and below the gap it includes the defect states that so fast a quench leaves.", "photon_energy_ev": [2.8, 3.3, 3.8, 4.3, 4.8, 5.3, 5.8, 6.3, 6.8], "epsilon_2": [0.0, 0.005, 0.065, 0.239, 0.904, 1.684, 2.696, 3.488, 4.009]}, "notes_on_the_results": {"remarks": ["1 of the 6 melts showed Bragg peaks at first, and ended amorphous only when cooled again, faster.", "HSE06's highest filled and lowest empty levels at Γ, which may be a defect's, lie 3.62, 3.91, 3.63, 3.32 eV apart in the cells. It puts the six levels on each side of the gap 0.88 eV further apart, on average, than r²SCAN does.", "Tauc's line is fitted to the cells' mean r²SCAN spectrum of independent electrons, raised by that much, where α is 30,000 to 200,000 cm⁻¹. α first reaches 10,000 cm⁻¹ at 4.15 eV and 100,000 cm⁻¹ at 4.90 eV.", "The cells' own indices are 2.153, 2.139, 2.128, 2.139, and those cells' mean density is 7.117 g/cm³."]}, "run_times": ["melt and quench on the learned potential PET-MAD-S 1.6 (with VASP's single points, to correct its pressure), 6 runs (100 atoms): 6,760 to 11,207 s each on 4 vCPUs (AMD EPYC).", "r²SCAN+rVV10 relaxation in VASP, 6 runs (100 atoms): 400 to 798 s each on 16 vCPUs (AMD EPYC, Intel Xeon).", "r²SCAN response to a field in VASP, 4 runs (100 atoms): 797 to 1,443 s each on 16 vCPUs (AMD EPYC, Intel Xeon).", "r²SCAN+rVV10 force constants in VASP, 4 runs (100 atoms): 511 to 1,308 s each on 16 vCPUs (AMD EPYC, Intel Xeon).", "r²SCAN+rVV10 elastic constants in VASP, 6 runs (100 atoms): 681 to 1,191 s each on 16 vCPUs (AMD EPYC, Intel Xeon).", "HSE06 levels in VASP, 4 runs (100 atoms): 143 to 218 s each on 16 vCPUs (AMD EPYC, Intel Xeon).", "r²SCAN optical spectrum in VASP, 4 runs (100 atoms): 547 to 796 s each on 16 vCPUs (AMD EPYC)."]}